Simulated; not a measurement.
{"formula": "Li2In2GeSe6", "space_group": "Cc", "property": "relaxed structure and ground state", "method": {"name": "PBE0", "program": "dft", "in_general": "The crystal is relaxed with density functional theory in a plane-wave PAW code, using PBE0, a hybrid functional with a quarter of exact exchange, with spin. DFT starts from a learned potential's guess (PET-MAD or PET-OMat) where that lies near the starting structure, and from the starting structure too where the guess goes far. A few collinear magnetic orders are tried wherever a moment survives, and the relaxation keeps the starting symmetry unless such an order lowers it. All this is at 0 K, for perfectly ordered crystals, without zero-point energy, spin–orbit coupling, a Hubbard U or long-range dispersion forces. Here r²SCAN relaxes each crystal first and searches its magnetic orders. PBE0 then relaxes it again on a coarser k-mesh, and its energy is corrected to the usual mesh by the change that r²SCAN shows between the two. In HSE06, where we tested it, that leaves an error of about 2 meV per atom in an insulator, and up to 20 in a metal. Where both functionals give a crystal no moments and a gap of over 0.15 eV, and r²SCAN shows that the coarser mesh displaces its structure, that is corrected in the same way.", "caveats": ["PBE0 is meant for wide gaps. In our tests, those that it put under 5 eV were 0.5 eV too wide on average, though ZnO's and AgCl's were a little too narrow."]}, "structure": {"cell": {"a": 12.86, "b": 7.554, "c": 12.782, "beta": 109.7}, "sites": [["Li", "4a", 0, 0.1029, 0], ["Li", "4a", 0.2064, 0.2911, 0.6625], ["In", "4a", 0.0173, 0.4101, 0.3096], ["In", "4a", 0.3441, 0.0698, 0.0058], ["Ge", "4a", 0.2711, 0.2315, 0.2491], ["Se", "4a", 0.0132, 0.2557, 0.4903], ["Se", "4a", 0.1973, 0.2567, 0.0563], ["Se", "4a", 0.2021, 0.9769, 0.3044], ["Se", "4a", 0.221, 0.4844, 0.327], ["Se", "4a", 0.394, 0.2233, 0.6201], ["Se", "4a", 0.4634, 0.2468, 0.3056]], "relaxed_in": "PBE0", "starting_structure": "a measured one from the Crystallography Open Database", "before_relaxation": {"space_group": "Cc", "cell": {"a": 12.723, "b": 7.453, "c": 12.67, "beta": 109.83}, "sites": [["Li", "4a", 0, 0.099, 0], ["Li", "4a", 0.2073, 0.306, 0.6514], ["In", "4a", 0.0189, 0.4084, 0.3067], ["In", "4a", 0.3421, 0.0711, 0.0029], ["Ge", "4a", 0.2721, 0.2323, 0.2472], ["Se", "4a", 0.0131, 0.2558, 0.4877], ["Se", "4a", 0.1963, 0.264, 0.0536], ["Se", "4a", 0.1995, 0.9772, 0.3009], ["Se", "4a", 0.2247, 0.4853, 0.3295], ["Se", "4a", 0.3947, 0.2253, 0.6164], ["Se", "4a", 0.4654, 0.248, 0.299]]}}, "values": {"volume_Å3_per_atom": 26.57, "density_g_per_cm3": 4.49, "formation_energy_eV_per_atom": -0.823, "band_gap_eV": 2.86, "least_direct_gap_eV": 2.86, "magnetic_order": "none"}, "measured": ["Measured at an unlisted temperature: a = 12.723 Å, b = 7.453 Å, c = 12.670 Å and β = 109.83° (Yin et al., Inorganic Chemistry, 2012; COD 4329226). The relaxed volume is 3.4% larger. In the measured cell, the relaxed fractional coordinates put every atom within 0.16 Å of its measured place."], "notes_on_the_results": {"notes": ["Relaxed Li₂In₂GeSe₆: space group Cc, 22 atoms in the primitive cell, 26.57 Å³ per atom, 4.49 g/cm³", "Neighbours: Li1 and Li2 have 4 Se at 2.63 to 2.73 Å [LiSe₄, with angles of 85 to 124°]. In1 and In2 have 4 Se at 2.60 to 2.63 Å [InSe₄, with angles of 90 to 118°]. Ge has 4 Se (3 at 2.33 and 1 at 2.34 Å) [GeSe₄ tetrahedron, angles 104 to 115°]. Se1 and Se5 have 2 In at 2.60 to 2.61 Å and 2 Li at 2.69 to 2.72 Å. Se2, Se3, Se4 and Se6 have 1 Ge at 2.33 to 2.34 Å, 1 In at 2.61 to 2.63 Å and 1 Li at 2.63 to 2.73 Å. The shortest In–Ge distance is 3.74 Å, Li–Ge 3.76 Å and In–In 3.88 Å.", "DFT ends in this structure both from the starting structure and from a learned potential's guess. Those two relaxations were in r²SCAN, from whose result PBE0 went on.", "Formation energy: −0.823 eV per atom, from bcc Li (space group Im-3m), tetragonal In (space group I4/mmm), Ge (space group Fd-3m) and trigonal Se (space group P3_121).", "Magnetism: no moments.", "r²SCAN had relaxed the crystal to 26.52 Å³ per atom.", "Band gap (PBE0): 2.86 eV, direct, at Γ. On this structure r²SCAN's gap is 1.67 eV, and direct. PBE0 is meant for wide gaps. In our tests, those that it put under 5 eV were 0.5 eV too wide on average, though ZnO's and AgCl's were a little too narrow."]}, "run_times": {"this_calculation": ["The learned potential PET-MAD, first guess at the structure, which DFT may not use (22 atoms): 12 s on 4 vCPUs (AMD EPYC).", "r²SCAN single point, 3 runs (22 atoms): from 20 s (15 k-points) to 63 s (18 k-points, spin-polarised) on 4 vCPUs, summing to 2.4 min.", "r²SCAN single point, 2 runs (22 atoms, 64 k-points): 12 to 14 s each on 16 vCPUs (AMD EPYC).", "r²SCAN relaxation, 2 runs (22 atoms, 5 steps): 12 s (18 k-points) and 20 s (15 k-points) on 16 vCPUs.", "PBE0 relaxation (22 atoms, 15 k-points, 6 steps): 2.4 min on 16 vCPUs (Intel Xeon).", "r²SCAN single point with band energies (22 atoms, 18 k-points, bands at 60 k-points): 45 s on 16 vCPUs (Intel Xeon).", "r²SCAN single point with band energies (22 atoms, 18 k-points, bands at 5 k-points): 32 s on 4 vCPUs (AMD EPYC).", "PBE0 single point with band energies (22 atoms, 18 k-points, bands at 1 k-point): 62 s on 32 vCPUs (Intel Xeon).", "Together these used 1.9 vCPU-hours."]}}